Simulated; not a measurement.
{"step": "HfNF* + H* → HfN* + HF*", "face": "HfN(100)", "about": "Part of a network of reactions for the thermal atomic layer deposition of HfN on itself. The slab was cut from the crystal at rev-vdW-DF2's lattice (a = 4.529 Å), and is 6.9 Å thick, with its lowest 50% of atoms held and Hf and N outermost. In rev-vdW-DF2 it had the lowest surface energy of 6 endings with the film's own formula, of 6 low-index faces that aren't polar, each in its smallest cell. In rev-vdW-DF2's tests of this slab with Cl, CO and an adatom, a finer k-mesh than the energies' moved an energy of adsorption by up to 0.02 eV (1.1%), a wider cell (where the site was the same) by 0.01 eV (0.6%), and more held layers by 0.07 eV (3.0%), where the percentages are of those energies' mean size. Its low work function can bring the program's warning of density in the vacuum, but 7.5 Å more vacuum moved the energies of NH₃, NH₂ and Br by at most 0.001 eV (0.1% of their binding). Vibrations are taken on a rigid slab, so by the reduced mass the stretch of a bond to one of its N, other than H's, can be a quarter or more too low.", "method": "Plane-wave PAW DFT in our DFT code. rev-vdW-DF2 made the structures and vibrations, from starts that learned potentials proposed, and r²SCAN+rVV10, optB88-vdW and RPBE are single points on those structures. optB88-vdW is close kin to rev-vdW-DF2, so their agreement shows little, and RPBE has no dispersion, so it binds large fragments too weakly. A star marks what is adsorbed. Each fragment is alone in its cell on a clean face, where a film that grows is crowded and rough. Energies are electronic, with no zero-point energy unless they say so. The slab is Hf40N40, with its lowest 40 atoms held, in a cell of 1.03 nm² by 22.5 Å, with a dipole correction. Its k-mesh is 2×2 shifted for structures and 3×3 for energies, which are extrapolated from a Gaussian smearing of 0.2 eV. Each energy had a search for lower electronic states. rev-vdW-DF2's also tested for a magnet, and the other methods have spin only where it found one. Wavenumbers are with the slab held still, so by the reduced mass the stretch of a bond to one of its atoms is too low, by up to about half where that atom is much the lighter. Reactants and products are each at their lowest found, and apart, from runs that aren't among those timed here. Atoms count as bonded within 1.22 times the sum of their covalent radii plus 0.1 Å, and hollows of different stacking aren't told apart.", "search": "The learned potential PET-MAD began 18 scans and 40 guesses with the bonds half made, and refined the lowest, which it also tried at 24 other places. Another learned potential climbed from 32 copies of the lowest tops. DFT tried 2 of the lowest paths, and a lower one may exist. Moves between sites and conformers are taken to be faster than the step. One calculator jumped between all these structures, which is the likely cause of any warning on its trajectory's energy.", "known_errors": ["Against 15 barriers of small molecules on Ru, Rh, Ir and NiAl, derived from measurements (three are those of functionals that match molecular beams, one of them RPBE), the mean absolute error was 0.41 eV (46% of the mean size) in rev-vdW-DF2, 0.50 (55%) in r²SCAN+rVV10, 0.35 (39%) in optB88-vdW and 0.16 (18%) in RPBE. On average rev-vdW-DF2 put the 7 from the gas 0.56 eV (77%) too low, the 5 splittings on the surface 0.29 eV (31%) too low and the 3 recombinations 0.28 eV (22%) too high. In rev-vdW-DF2, 29 differences between them of over 0.2 eV (0.87 on average) were 58% off, and 86% had the right sign. So rev-vdW-DF2 missed our pass mark (0.2 eV and 25%, with differences under 50% off and 85% right in sign). RPBE met it. Trends between faces are barely tested. No measured case had a halogen, a precursor or a large ligand, or was on Mo or a silicide.", "In all 26 whole reactions that were checked against tabulated enthalpies (of metal halides, carbonyls and RuO₄), all four methods put the way from the gaseous precursor to the film too far uphill, by a mean 1.6 to 1.9 eV a molecule (47% to 57% of the mean size). Their spread doesn't show this error, and how it's shared among the steps is unknown.", "A random 162 steps were searched again on PET-MAD alone, about three times as hard and from another seed. In rev-vdW-DF2 its top was over 0.1 eV lower (about 14% of a typical barrier) in 24, and that much higher in 11. Only 10 of the lower ones were converged saddles that lead to the products, and those were at most 0.5 eV lower.", "As a test of the program alone, VASP made r²SCAN+rVV10 single points on the same structures for 1099 steps of smaller fragments without spin. Its barriers differed from our DFT code's by a mean 0.004 eV (0.6% of their mean size), and by at most 0.03."], "outcome": "On the lowest proposed path DFT couldn't converge this step's saddle, so the barrier is only an estimate, which may be too high or too low. The top is no stationary point: DFT relaxed it with its reacting coordinates held where PET-MAD's path was highest, and with springs on any other bond within the adsorbate that was about to part. ", "in_rev-vdW-DF2": {"apart": {"HfNF*": "Hf to 4 Hf and 1 N; F to 1 Hf; N to 1 Hf", "H*": "H to 1 Hf", "HfN*": "Hf to 4 Hf and 1 N; N to 1 Hf"}, "at_the_top": {"bonds_to_the_slab_Å": {"Hf1–N(s)": [2.12], "Hf1–Hf(s)": [3.01, 3.16, 3.18, 3.19], "F2–Hf(s)": [2.27], "N3–Hf(s)": [1.98]}, "own_bonds_Å": {"Hf1–N3": 1.89, "F2–H4": 1.14}, "bader_charge_e": -0.88, "bader_charges_e": {"Hf1": 1.05, "F2": -0.73, "N3": -1.43, "H4": 0.23}, "work_function_eV": {"clean": 2.87, "with_it": 3.67}, "d_band_centre_of_the_bonded_atoms_when_clean_eV": 1.44, "largest_move_of_a_slab_atom_Å": 0.37, "wavenumbers_cm-1": "862i 53 103 127 147 150 158 362 614 622 726 872", "structure_Å": "Hf1 0.00 0.00 2.11; F2 3.36 2.54 2.10; N3 -0.82 -1.71 2.16; H4 2.36 2.00 2.03; Hf(s) 2.08 -1.07 -0.07; Hf(s) -1.04 -2.10 0.23; Hf(s) 1.00 2.06 -0.07; Hf(s) -2.10 1.02 -0.05; N(s) 0.00 -0.03 -0.01; Hf(s) 4.02 2.98 -0.03"}}, "notes": ["HF* has no energy, as it relaxed to F* + H*."], "doubts": ["Some of these results are doubtful; see the notes after them."], "notes_on_the_results": {"doubts": ["No minimum was found for HF on this face, so the barrier leaves out the products. With HF as a gas they lie 3.19 eV above the reactants in rev-vdW-DF2, and 0.47 eV above this top, so freeing it takes at least that much more.", "The minimum just before the top, with the reactants side by side, lies 0.48 eV below them apart, so the barrier from there is that much higher."]}, "run_times": ["a search for a fragment's poses with the learned potential PET-MAD (83 atoms): 283 s on 16 vCPUs (Intel Xeon).", "a search for a step's saddles with the learned potential PET-MAD (84 atoms): 1,253 s on 16 vCPUs (Intel Xeon).", "rev-vdW-DF2 search for a saddle and its ends in our DFT code, with the learned potential PET-MAD choosing the steps, 2 runs (84 atoms): 936 to 4,965 s each on 16 vCPUs (AMD EPYC).", "rev-vdW-DF2 relaxation of a slab in our DFT code (80 atoms): 41 s on 16 vCPUs (AMD EPYC).", "rev-vdW-DF2 single point on a slab in our DFT code, with a search for lower electronic states, 3 runs (80 to 84 atoms): 29 to 466 s each on 16 vCPUs (AMD EPYC).", "r²SCAN+rVV10 single point on a slab in our DFT code, with a search for lower electronic states, 2 runs (80 to 84 atoms): 170 to 399 s each on 16 vCPUs (AMD EPYC, Intel Xeon).", "optB88-vdW single point on a slab in our DFT code, with a search for lower electronic states, 2 runs (80 to 84 atoms): 78 to 164 s each on 16 vCPUs (Intel Xeon).", "RPBE single point on a slab in our DFT code, with a search for lower electronic states, 2 runs (80 to 84 atoms): 51 to 57 s each on 16 vCPUs (AMD EPYC).", "searches for saddles and their ends with a learned potential, and not DFT (84 atoms): 24 s on one shared H100.", "rev-vdW-DF2 force constants of an adsorbate by finite differences in our DFT code (84 atoms): 550 s on 16 vCPUs (Intel Xeon)."]}